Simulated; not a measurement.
{"formula": "C10H10Cl4N6Zn", "space_group": "Cmc2_1", "property": "refractive index and optical absorption", "method": {"name": "r²SCAN+rVV10 by independent particles, moved to HSE06's gap, without excitons, local fields, phonons or spin–orbit coupling", "program": "dft", "known_error": "In our tests on three crystals of molecules or rare-gas atoms the refractive index was 6 to 9% too high, partly because their relaxed cells are denser than the measured ones."}, "notes": ["Local fields, which are strong in a molecule or a molecular ion, would lower the index most along its bonds, and can halve the birefringence.", "The onsets rest on HSE06's gap, which is too narrow in such crystals, and leave out excitons, which lower a real edge and so take back much of that error, or reverse it. In our two tests, that gap lay 0.3 and 0.4 eV above the measured edge of absorption.", "Coordinates of k are in the reciprocal axes of the conventional cell.", "The remaining notes are on the crystal's structure and ground state.", "In a crystal of molecules, the gap in r²SCAN+rVV10 was typically 35 to 45% narrower than by G₀W₀ in our tests."], "values": {"refractive_index_at_long_wavelengths": 1.72, "electronic_permittivity": 2.97, "refractive_index_at_589_nm": 1.76, "refractive_index_at_589_nm_by_polarisation": {"along a": 1.89, "along b": 1.77, "along c": 1.61}, "birefringence_at_long_wavelengths": 0.249, "birefringence_at_589_nm": 0.28, "abbe_number": 27, "onset_of_direct_absorption_at_1_per_μm_eV": 4.32, "onset_above_band_gap_eV": 0.03, "onset_of_direct_absorption_at_10_per_μm_eV": 4.77, "direct_absorption_at_589_nm_per_μm": 0, "efficiency_of_an_ideal_solar_cell_0.5_μm_thick_by_direct_absorption_percent": 0.0}, "structure": {"cell": {"a": 13.953, "b": 11.367, "c": 9.959}, "sites": [["Zn", "4a", 0, 0.2319, 0.0016], ["C", "4a", 0, 0.2574, 0.4416], ["C", "4a", 0, 0.4733, 0.3342], ["C", "8b", 0.0833, 0.4119, 0.3623], ["C", "8b", 0.19, 0.4362, 0.7594], ["C", "8b", 0.2148, 0.0679, 0.2332], ["C", "8b", 0.2433, 0.0984, 0.8419], ["N", "8b", 0.0851, 0.3054, 0.4162], ["N", "8b", 0.1734, 0.4597, 0.3279], ["N", "8b", 0.1758, 0.0334, 0.7856], ["H", "4a", 0, 0.1701, 0.4856], ["H", "4a", 0, 0.4394, 0.7915], ["H", "8b", 0.1061, 0.0599, 0.7764], ["H", "8b", 0.1342, 0.3738, 0.7371], ["H", "8b", 0.1723, 0.1334, 0.1826], ["H", "8b", 0.2339, 0.1826, 0.8903], ["Cl", "4a", 0, 0.0447, 0.076], ["Cl", "4a", 0, 0.2158, 0.7687], ["Cl", "8b", 0.1372, 0.3235, 0.0533]], "relaxed_in": "r²SCAN+rVV10", "starting_structure": "a measured one from the Crystallography Open Database"}, "ground_state": {"method": "r²SCAN+rVV10", "program": "dft", "energy_above_hull_meV_per_atom": 205, "magnetic_order": "none"}, "notes_on_the_results": {"notes": ["Every transition is moved up by 0.92 eV, which makes the least direct gap 4.32 eV, as in HSE06. The band gap in HSE06 is 4.29 eV, and without phonons nothing is absorbed between the two.", "The transition across r²SCAN+rVV10's least direct gap, at the zone-boundary point k = (0.5, 0.5, 0), is weak: its Kane energy 2|p|²/m is 0.11 eV, as a mean over polarisations (0.31 along a, 0.01 along b and 0.00 along c). That is summed over the 2 transitions within about 0.03 eV of the lowest. The first transition at that point whose mean Kane energy is 1 eV or more lies 0.97 eV higher.", "The polarisations' onsets lie close together: their spread, from where one reaches 1 per μm to where all do, is 0.04 eV.", "Up to 11 eV, the mean ε₂, smoothed by 0.1 eV, has peaks of 2.8 at 5.4 eV, 2.5 at 5.9 eV, 1.9 at 6.6 eV and 2.7 at 7.8 eV."]}, "run_times": {"this_property": ["HSE06 single point with band energies (62 atoms, 8 k-points, bands at 4 k-points): 61 s on 32 vCPUs (Intel Xeon).", "r²SCAN+rVV10 single point with independent-particle optics (62 atoms, 36 k-points, 294 bands, k·p interpolation between the k-points): 2.1 min on 16 vCPUs (Intel Xeon).", "r²SCAN+rVV10 single point with independent-particle optics (62 atoms, 36 k-points, 1 k-point for the optics, 94 empty bands): 2.9 min on 16 vCPUs (Intel Xeon).", "Together these used 1.9 vCPU-hours."]}}